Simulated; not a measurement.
{"step": "SiBr4* → SiBr3* + Br*", "face": "TiSi(210)", "about": "Part of a network of reactions for the thermal atomic layer deposition of TiSi on itself. The slab was cut from the crystal at rev-vdW-DF2's lattice (a = 6.520, b = 3.632, c = 4.994 Å), and is 8.2 Å thick, with its lowest 56% of atoms held and Si outermost. In rev-vdW-DF2 it had the lowest surface energy of 38 endings of 9 low-index faces that aren't polar, each in its smallest cell, at chemical potentials midway between those of the film's equilibria with its two neighbouring solids. In rev-vdW-DF2's tests of this slab with Cl, CO and an adatom, a finer k-mesh than the energies' moved an energy of adsorption by up to 0.005 eV (0.3%), a wider cell (where the site was the same) by 0.006 eV (0.4%), and more held layers by 0.03 eV (1.6%), where the percentages are of those energies' mean size.", "method": "Plane-wave PAW DFT in our DFT code. rev-vdW-DF2 made the structures and vibrations, from starts that learned potentials proposed, and r²SCAN+rVV10, optB88-vdW and RPBE are single points on those structures. optB88-vdW is close kin to rev-vdW-DF2, so their agreement shows little, and RPBE has no dispersion, so it binds large fragments too weakly. A star marks what is adsorbed. Each fragment is alone in its cell on a clean face, where a film that grows is crowded and rough. Energies are electronic, with no zero-point energy unless they say so. The slab is Ti32Si32, with its lowest 36 atoms held, in a cell of 0.97 nm² by 27.5 Å, with a dipole correction. Its k-mesh is 2×2 shifted for structures and 3×3 shifted for energies, which are extrapolated from a Gaussian smearing of 0.2 eV. Each energy had a search for lower electronic states. rev-vdW-DF2's also tested for a magnet, and the other methods have spin only where it found one. Wavenumbers are with the slab held still, so by the reduced mass the stretch of a bond to one of its atoms is too low, by up to about half where that atom is much the lighter. Reactants and products are each at their lowest found, and apart, from runs that aren't among those timed here. For a metal complex that any cycle doses, a whole silane, H2, O2, O3 and N2O, that is only among the forms in which it lands from the gas. Free molecules and solids were relaxed in rev-vdW-DF2 too, in cells and meshes of their own, and each method has one cutoff for them and the slab. Atoms count as bonded within 1.22 times the sum of their covalent radii plus 0.1 Å, and hollows of different stacking aren't told apart.", "search": "The learned potential PET-MAD began 18 scans and 40 guesses with the bonds half made, and refined the lowest, which it also tried at 24 other places. Another learned potential climbed from 32 copies of the lowest tops. DFT tried 4 of the lowest paths, and a lower one may exist. Moves between sites and conformers are taken to be faster than the step. One calculator jumped between all these structures, which is the likely cause of any warning on its trajectory's energy.", "known_errors": ["Against 15 barriers of small molecules on Ru, Rh, Ir and NiAl, derived from measurements (three are those of functionals that match molecular beams, one of them RPBE), the mean absolute error was 0.41 eV (46% of the mean size) in rev-vdW-DF2, 0.50 (55%) in r²SCAN+rVV10, 0.35 (39%) in optB88-vdW and 0.16 (18%) in RPBE. On average rev-vdW-DF2 put the 7 from the gas 0.56 eV (77%) too low, the 5 splittings on the surface 0.29 eV (31%) too low and the 3 recombinations 0.28 eV (22%) too high. In rev-vdW-DF2, 29 differences between them of over 0.2 eV (0.87 on average) were 58% off, and 86% had the right sign. So rev-vdW-DF2 missed our pass mark (0.2 eV and 25%, with differences under 50% off and 85% right in sign). RPBE met it. Trends between faces are barely tested. No measured case had a halogen, a precursor or a large ligand, or was on Mo or a silicide.", "A random 162 steps were searched again on PET-MAD alone, about three times as hard and from another seed. In rev-vdW-DF2 its top was over 0.1 eV lower (about 14% of a typical barrier) in 24, and that much higher in 11. Only 10 of the lower ones were converged saddles that lead to the products, and those were at most 0.5 eV lower.", "As a test of the program alone, VASP made r²SCAN+rVV10 single points on the same structures for 1099 steps of smaller fragments without spin. Its barriers differed from our DFT code's by a mean 0.004 eV (0.6% of their mean size), and by at most 0.03."], "outcome": "The top is a saddle that was converged on DFT's forces, with a negative curvature along its mode. DFT relaxations from its two sides gave the structures before and after it. Those could stop at 0.05 eV/Å, so either may be a shelf and no true minimum. The saddle's mode hardly changes the reacting Si–Br distance, so it's mainly another motion, such as a turn, a slide or an approach to the slab.", "top_above_the_reactants_eV": {"r²SCAN+rVV10": 0.2, "optB88-vdW": 0.16, "RPBE": 0.28}, "top_above_the_free_molecule_eV": {"r²SCAN+rVV10": -0.56, "optB88-vdW": -0.72, "RPBE": 0.47, "signs": "differ, but only by RPBE's"}, "reaction_energy_eV": {"rev-vdW-DF2": -2.02, "r²SCAN+rVV10": -1.91, "optB88-vdW": -2.01, "RPBE": -1.55, "range": "0.47 eV, 25% of their mean size (0.11 eV without RPBE)", "signs": "agree"}, "rates": {"about": "By transition-state theory, at kT/h over the highest in free energy of the top and the two sides, with no tunnelling, diffusion or count of equivalent paths. Where two fragments meet, a constant is per site, and is to be multiplied by both coverages. The adsorbate's atoms vibrate harmonically on a rigid slab, with imaginary modes and those under 50 cm⁻¹ raised to that, which understates the entropy of what is loosely bound.", "°C": [200, 300, 400], "forward": {"rev-vdW-DF2_zero_point_change_to_the_top_eV": -0.01, "rev-vdW-DF2_prefactor_over_the_top_at_300_°C_per_s": "2.5e+12", "log10_rate_constant_per_s": {"rev-vdW-DF2": [10.7, 11.0, 11.3], "r²SCAN+rVV10": [10.4, 10.7, 11.0], "optB88-vdW": [10.8, 11.1, 11.3], "RPBE": [9.5, 10.1, 10.4], "range": [1.3, 1.0, 0.9], "range_without_RPBE": [0.4, 0.4, 0.3]}}, "backward": {"rev-vdW-DF2_zero_point_change_to_the_top_eV": 0.01, "rev-vdW-DF2_prefactor_over_the_top_at_300_°C_per_s": "1.5e+12", "log10_rate_constant_per_s": {"rev-vdW-DF2": [-11.3, -7.2, -4.3], "r²SCAN+rVV10": [-10.4, -6.5, -3.7], "optB88-vdW": [-11.1, -7.0, -4.2], "RPBE": [-7.4, -4.0, -1.6], "range": [3.9, 3.2, 2.7], "range_without_RPBE": [0.9, 0.7, 0.6]}}, "from_the_gas": {"about": "Of an ideal gas that is trapped at every collision, and then either leaves or takes this step, on 15 sites a nm².", "collisions_per_site_and_s_at_10_Pa": [4300.0, 3900.0, 3600.0], "log10_chance_per_collision": {"rev-vdW-DF2": [0.0, 0.0, -0.1], "r²SCAN+rVV10": [0.0, -0.1, -0.3], "optB88-vdW": [0.0, 0.0, 0.0], "RPBE": [-9.6, -8.5, -7.7], "range": [9.6, 8.5, 7.7], "range_without_RPBE": [0.0, 0.1, 0.3]}}}, "in_rev-vdW-DF2": {"apart": {"SiBr4*": "Br to 1 Ti", "Br*": "Br to 1 Ti", "SiBr3*": "Br to 1 Ti (×2); Si to 1 Ti"}, "along_the_path": {"before": {"eV_against_the_top_on_the_structures_mesh": -0.16, "parting_Si2–Br4_Å": 2.29, "bonded": "Br to 1 Ti"}, "top": {"eV_against_the_top_on_the_structures_mesh": 0.0, "parting_Si2–Br4_Å": 2.31, "bonded": "Br to 1 Ti"}, "after": {"eV_against_the_top_on_the_structures_mesh": -1.26, "parting_Si2–Br4_Å": 3.67, "bonded": "Br to 1 Ti (×3); Si to 1 Si"}}, "at_the_top": {"bonds_to_the_slab_Å": {"Br4–Ti(s)": [2.81]}, "own_bonds_Å": {"Br1–Si2": 2.29, "Si2–Br3": 2.22, "Si2–Br4": 2.31, "Si2–Br5": 2.22}, "bader_charge_e": -0.18, "bader_charges_e": {"Br1": -0.6, "Si2": 2.25, "Br4": -0.59, "Br5": -0.61}, "work_function_eV": {"clean": 4.59, "with_it": 4.26}, "d_band_centre_of_the_bonded_atoms_when_clean_eV": 0.99, "largest_move_of_a_slab_atom_Å": 0.16, "wavenumbers_cm-1": "27i 11 26 28 37 50 79 93 99 113 118 159 385 406 450", "structure_Å": "Br1 0.00 0.00 2.69; Si2 -0.91 -2.01 3.29; Br3 0.49 -3.68 2.88; Br4 -3.00 -2.56 2.45; Br5 -1.26 -1.82 5.48; Ti(s) -2.94 -3.04 -0.32"}}, "notes": ["SiBr4* is taken as it lands from the gas, with no full bond from its Si to the slab. A form with one may be much lower, and may be the one in which it lands on another face.", "In RPBE the reactant lies above the free molecule at this structure, so that method's rates here mean little."], "run_times": ["a search for a fragment's poses with the learned potential PET-MAD (69 atoms): 524 s on 16 vCPUs (Intel Xeon).", "a search for a step's saddles with the learned potential PET-MAD (69 atoms): 667 s on 16 vCPUs (Intel Xeon).", "rev-vdW-DF2 search for a saddle and its ends in our DFT code, with the learned potential PET-MAD choosing the steps, 2 runs (69 atoms): 376 to 838 s each on 16 vCPUs (AMD EPYC).", "rev-vdW-DF2 relaxation of a slab in our DFT code (64 atoms): 52 s on 16 vCPUs (Intel Xeon).", "rev-vdW-DF2 single point on a slab in our DFT code, with a search for lower electronic states, 3 runs (64 to 69 atoms): 33 to 312 s each on 16 vCPUs (AMD EPYC, Intel Xeon).", "r²SCAN+rVV10 single point on a slab in our DFT code, with a search for lower electronic states, 2 runs (64 to 69 atoms): 89 to 343 s each on 16 vCPUs (AMD EPYC, Intel Xeon).", "optB88-vdW single point on a slab in our DFT code, with a search for lower electronic states, 2 runs (64 to 69 atoms): 33 to 43 s each on 16 vCPUs (AMD EPYC, Intel Xeon).", "RPBE single point on a slab in our DFT code, with a search for lower electronic states, 2 runs (64 to 69 atoms): 22 to 33 s each on 16 vCPUs (AMD EPYC).", "searches for saddles and their ends with a learned potential, and not DFT (69 atoms): 27 s on one shared H100.", "rev-vdW-DF2 force constants of an adsorbate by finite differences in our DFT code (69 atoms): 297 s on 16 vCPUs (AMD EPYC)."]}